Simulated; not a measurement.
{"formula": "MgZr4Rh5", "space_group": "P4/mmm", "property": "orbital make-up of the electronic states", "method": {"name": "r²SCAN, with Löwdin's projections of the states", "program": "our DFT code", "known_error": "In our tests on 61 crystals, our DFT code and VASP agreed within 0.05 eV on a centre and 1 point on a share nine times in ten, but another choice of orbitals often changes a share by 10 to 60% of itself, and typically moves a centre by 0.1 eV, or by 0.3 for an early metal's d and 0.7 for a metal's p."}, "notes": ["Our DFT code projects the states on free atoms' orbitals, made orthogonal by Löwdin's method, and our own script averages over energy, so counts and shares are approximate.", "A shell's centre is the mean energy of the middle 80% of its filled states, over all its element's atoms, and its marks are the means around their 10% and 90% points. Its count includes its share of the bonds, so a formally empty shell has one too.", "Energies are from the Fermi level, and states are counted down to −12 eV, or −17 for Zr 4d. A shell may have gaps between its marks, so its centre is a mean and needn't be a level. Weight in a distant band can pull a mark far out, and the centre too.", "Densities of states are of both spins, and are converged to about 5%, except beside narrow peaks and in dips. Those at the Fermi level are averaged over about 0.1 eV, so beside a steep edge they take in its tail.", "The rest of the states lies in shells that aren't named, such as most elements' outer s, or in no orbital, as between the atoms. Most metals' empty p shells aren't projected on, so their neighbours' counts and shares take in part of that weight."], "values": {"filled_shells": {"Zr 4d": {"electrons_per_atom": 2.9, "centre_eV": -3.16, "lower_mark_eV": -4.8, "upper_mark_eV": -0.6}, "Rh 4d": {"electrons_per_atom": 8.4, "centre_eV": -3.17, "lower_mark_eV": -4.5, "upper_mark_eV": -1.6}}, "states_at_the_fermi_level_per_eV_per_atom": 0.7, "mean_states_per_eV_per_atom_in_ranges_from_the_fermi_level": {"−1.5 to 0 eV": 0.44, "−0.3 to 0 eV": 0.61, "0 to 0.3 eV": 0.85, "0 to 1.5 eV": 1.06}, "shares_at_the_fermi_level_percent": {"Zr 4d": 42, "Rh 4d": 41, "the rest": 17}, "states_at_the_fermi_level_per_eV_per_atom_of_its_element": {"Zr 4d": 0.74, "Rh 4d": 0.58}}, "structure": {"cell": {"a": 3.297, "c": 15.821}, "sites": [["Mg", "1a", 0, 0, 0], ["Zr", "2g", 0, 0, 0.1924], ["Zr", "2g", 0, 0, 0.3987], ["Rh", "1d", 0.5, 0.5, 0.5], ["Rh", "2h", 0.5, 0.5, 0.1001], ["Rh", "2h", 0.5, 0.5, 0.2961]], "relaxed_in": "r²SCAN", "starting_structure": "a calculated one from the Alexandria database"}, "ground_state": {"method": "r²SCAN", "program": "our DFT code", "energy_above_hull_meV_per_atom": 61, "magnetic_order": "none"}, "notes_on_the_results": {"notes": ["Within 1.5 eV of the Fermi level the density of states, per eV and atom and averaged over about 0.1 eV, is highest (1.23) at +1.30 eV. Within 1.5 eV of the Fermi level it is lowest (0.28) at −0.90 eV."]}, "run_times": {"this_property": ["Our DFT code, r²SCAN single point with density of states (10 atoms, 363 k-points, 2,000-point k-mesh for the density of states): 19 s on 16 vCPUs (AMD EPYC)."]}}